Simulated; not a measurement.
{"formula": "NaSbP2S6", "space_group": "P2_1", "property": "elastic stiffness", "method": {"name": "r²SCAN, from the stresses under strains of about 1% with the atoms relaxed, at 0 K", "program": "dft", "known_error": "In our tests of r²SCAN on semiconductors and insulators without moments, the bulk modulus was typically 6% from the measured one (167 crystals), and the shear modulus 4%, mostly too high (57)."}, "notes": ["The constants are the independent ones, in Voigt's notation, with x along a and y in the plane of a and b.", "The first three moduli are a polycrystal's, as Hill's means of Reuss's and Voigt's bounds, and they give the sound speeds and the Debye temperature. The hydrostatic bulk modulus is a single crystal's, in the limit of zero pressure. The minimum conductivity is Cahill's estimate of what vibrations alone would carry in the same solid fully disordered, at high temperature, and isn't the crystal's.", "An elastically stable crystal can still have unstable vibrations.", "The values leave out spin–orbit coupling.", "The remaining notes are on the crystal's structure and ground state.", "The gap in r²SCAN is typically 20 to 30% too narrow, by our tests.", "With spin–orbit coupling a gap in r²SCAN is usually too narrow, so it needn't be nearer the real one than the gap without."], "caution": "The crystal's structure or ground state is in some doubt; see the notes after the results.", "structure": {"cell": {"a": 6.549, "b": 7.71, "c": 9.41, "beta": 92.62}, "sites": [["Na", "2a", 0.1883, 0, 0.0081], ["Sb", "2a", 0.3212, 0.7017, 0.4801], ["P", "2a", 0.1911, 0.2905, 0.3151], ["P", "2a", 0.3149, 0.5007, 0.1788], ["S", "2a", 0.0685, 0.7016, 0.7748], ["S", "2a", 0.1027, 0.6887, 0.1935], ["S", "2a", 0.159, 0.4057, 0.5131], ["S", "2a", 0.3765, 0.3974, -0.0047], ["S", "2a", 0.4083, 0.0976, 0.3245], ["S", "2a", 0.4341, 0.0771, 0.6943]], "relaxed_in": "r²SCAN", "starting_structure": "a calculated one from the Materials Project"}, "values": {"bulk_modulus_GPa": 16.6, "shear_modulus_GPa": 9.7, "young_modulus_GPa": 24.4, "poisson_ratio": 0.25, "elastically_stable": true, "elastic_constants_GPa": {"C11": 31.3, "C12": 12.3, "C13": 10.5, "C22": 22.5, "C23": 12.6, "C33": 26.0, "C44": 14.1, "C55": 11.6, "C66": 11.0, "C15": 2.3, "C25": 0.3, "C35": 2.5, "C46": 1.6}, "density_g_per_cm3": 2.79, "hydrostatic_bulk_modulus_GPa": 16.4, "bulk_modulus_bounds_GPa": [16.4, 16.7], "shear_modulus_bounds_GPa": [9.1, 10.3], "universal_anisotropy_index": 0.66, "bulk_over_shear_modulus": 1.7, "young_moduli_along_x_y_z_GPa": [23.6, 14.3, 18.1], "linear_compressibilities_along_x_y_z_per_TPa": [16.1, 23.9, 21.2], "longitudinal_sound_speed_km_per_s": 3.25, "transverse_sound_speed_km_per_s": 1.87, "mean_sound_speed_km_per_s": 2.07, "debye_temperature_K": 215, "minimum_lattice_thermal_conductivity_W_per_m_K": 0.47}, "ground_state": {"method": "r²SCAN", "program": "dft", "energy_above_hull_meV_per_atom": 5, "magnetic_order": "none"}, "notes_on_the_results": {"notes": ["The remaining notes are on the crystal's structure and ground state.", "The crystal lies 5 meV per atom above another structure of this formula, one from the Materials Project in space group P2_1/c."]}, "run_times": {"this_property": ["r²SCAN relaxation in a fixed cell for the elastic constants, 9 runs (20 atoms, 40 k-points): from 58 s (8 steps) to 3.6 min (9 steps) on 4 vCPUs, summing to 18 min."]}}